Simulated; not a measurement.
{"formula": "ZrPd8Sn2", "space_group": "C2/m", "property": "electric field gradients and quadrupole couplings", "method": {"name": "r²SCAN", "program": "our DFT code", "known_error": "In our tests on 74 crystals, 83 quadrupole couplings of various elements lay typically 10% from the measured ones, and within 25% four times in five, though small ones can be far off."}, "notes": ["The gradients are for atoms at rest. Vzz is the tensor's principal value of largest size. A coupling is the size of eQVzz/h, for the isotope's tabulated quadrupole moment Q (Stone, IAEA, INDC(NDS)-0833, 2021). A site's number counts its element's sites in the structure's order.", "Spin–orbit coupling is left out, which can move the gradients at and beside Sn. In our tests it moved some heavy elements' by next to nothing, and Bi's in Bi₂Se₃ by over half."], "caution": "Some of these results are doubtful; see the notes after them.", "structure": {"cell": {"a": 14.43, "b": 4.102, "c": 6.538, "beta": 110.81}, "sites": [["Zr", "2a", 0, 0, 0], ["Pd", "4i", 0.0963, 0, 0.4523], ["Pd", "4i", 0.1757, 0, 0.9212], ["Pd", "4i", 0.3531, 0, 0.7949], ["Pd", "4i", 0.4642, 0, 0.2652], ["Sn", "4i", 0.2915, 0, 0.3374]], "relaxed_in": "r²SCAN", "starting_structure": "a calculated one from the Alexandria database"}, "values": {"sites": {"Zr": {"Vzz_1e21_V_per_m2": -2.11, "asymmetry": 0.55, "isotope": "91Zr", "quadrupole_coupling_size_MHz": 8.98, "highest_NQR_line_MHz": 2.56}, "Pd1": {"Vzz_1e21_V_per_m2": 4.9, "asymmetry": 0.27, "Vzz_axis": "at 50° to its shortest bond (to Sn)", "isotope": "105Pd", "quadrupole_coupling_size_MHz": 78.3, "highest_NQR_line_MHz": 23.2}, "Pd2": {"Vzz_1e21_V_per_m2": 3.69, "asymmetry": 0.56, "Vzz_axis": "along its bonds to Pd and Zr", "isotope": "105Pd", "quadrupole_coupling_size_MHz": 58.8, "highest_NQR_line_MHz": 16.7}, "Pd3": {"Vzz_1e21_V_per_m2": -8.37, "asymmetry": 0.67, "Vzz_axis": "at 37° to its shortest bond (to Pd)", "isotope": "105Pd", "quadrupole_coupling_size_MHz": 134, "highest_NQR_line_MHz": 37.4}, "Pd4": {"Vzz_1e21_V_per_m2": -4.65, "asymmetry": 0.5, "Vzz_axis": "at 46° to its shortest bond (to Sn)", "isotope": "105Pd", "quadrupole_coupling_size_MHz": 74.2, "highest_NQR_line_MHz": 21.3}, "Sn": {"Vzz_1e21_V_per_m2": 9.88, "asymmetry": 0.82}}}, "ground_state": {"method": "r²SCAN", "program": "our DFT code", "energy_above_hull_meV_per_atom": 68, "magnetic_order": "none"}, "notes_on_the_results": {"notes": ["By Löwdin's projections, Pd1's d orbitals hold 9.37 electrons, and dxy + dx²−y² − (dxz + dyz)/2 − dz² is +0.05, with z along the axis of Vzz; Pd3's d orbitals hold 9.37 electrons, and dxy + dx²−y² − (dxz + dyz)/2 − dz² is −0.04, with z along the axis of Vzz; Pd4's d orbitals hold 9.33 electrons, and dxy + dx²−y² − (dxz + dyz)/2 − dz² is −0.03, with z along the axis of Vzz. These counts move charge from anions to cations, so they compare only between sites with like neighbours, and to about 0.03 electron. A positive imbalance makes Vzz more positive, but uneven p orbitals, which aren't counted, often outweigh it.", "The gradient at Pd1, Pd2, Pd3 and Pd4 is what is left of large parts that cancel. In our repeats of gradients over 0.3 × 10²¹ V/m² that passed our other checks, our DFT code's and VASP's sizes differed by over a quarter at 3 of 36 sites of Pd and 12 of 55 of Pt.", "At Zr and Sn, a coarser mesh of k-points may change the gradient by up to a quarter, or by 0.04 × 10²¹ V/m² where it is small.", "Where the asymmetry is near 1, Vzz's sign and axis say little."]}, "run_times": {"this_property": ["Our DFT code, r²SCAN single point with electric field gradients, 2 runs (11 atoms): 15 s (512 k-points) and 41 s (1,152 k-points) on 16 vCPUs (Intel Xeon).", "Our DFT code, r²SCAN single point (11 atoms, 512 k-points): 40 s on 16 vCPUs (Intel Xeon).", "Together these used 26 vCPU-minutes."]}}